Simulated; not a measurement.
{"formula": "Zr4NiRu", "space_group": "I422", "property": "electric field gradients and quadrupole couplings", "method": {"name": "r²SCAN", "program": "our DFT code", "known_error": "In our tests on 74 crystals, 83 quadrupole couplings of various elements lay typically 10% from the measured ones, and within 25% four times in five, though small ones can be far off."}, "notes": ["The gradients are for atoms at rest. Vzz is the tensor's principal value of largest size. A coupling is the size of eQVzz/h, for the isotope's tabulated quadrupole moment Q (Stone, IAEA, INDC(NDS)-0833, 2021).", "The gradient at Ni is less sure than the known error says. In our repeats of gradients over 0.3 × 10²¹ V/m² that passed our other checks, our DFT code's and VASP's sizes differed by over a quarter at 17 of 48 sites of Ni and 12 of 44 of Ir, against 4% of all others."], "caution": "Some of these results are doubtful; see the notes after them.", "structure": {"cell": {"a": 6.417, "c": 5.63}, "sites": [["Zr", "8j", 0.1727, 0.6727, 0.25], ["Ni", "2a", 0, 0, 0], ["Ru", "2b", 0, 0, 0.5]], "relaxed_in": "r²SCAN", "starting_structure": "a calculated one, made by putting other elements into a structure from the Materials Project or the Crystallography Open Database and relaxing it with the learned potential PET-OMat"}, "values": {"sites": {"Zr": {"Vzz_1e21_V_per_m2": 8.41, "asymmetry": 0.91, "isotope": "91Zr", "quadrupole_coupling_size_MHz": 35.8, "highest_NQR_line_MHz": 9.6}, "Ni": {"Vzz_1e21_V_per_m2": -1.29, "asymmetry": 0.0, "Vzz_axis": "along c (towards a neighbouring Ru)", "isotope": "61Ni", "quadrupole_coupling_size_MHz": 5.04, "highest_NQR_line_MHz": 2.52}, "Ru": {"Vzz_1e21_V_per_m2": -8.92, "asymmetry": 0.0, "isotope": "101Ru", "quadrupole_coupling_size_MHz": 99.2, "highest_NQR_line_MHz": 29.8}}}, "ground_state": {"method": "r²SCAN", "program": "our DFT code", "energy_above_hull_meV_per_atom": 53, "magnetic_order": "none"}, "notes_on_the_results": {"notes": ["By Löwdin's projections, Ni's d orbitals hold 8.78 electrons, and dxy + dx²−y² − (dxz + dyz)/2 − dz² is +0.05, with z along the axis of Vzz. These counts move charge from anions to cations, so they compare only between sites with like neighbours, and to about 0.03 electron. A positive imbalance makes Vzz more positive, but uneven p orbitals, which aren't counted, often outweigh it.", "At Zr and Ru, a coarser mesh of k-points may change the gradient by up to a quarter, or by 0.04 × 10²¹ V/m² where it is small.", "Where the asymmetry is near 1, Vzz's sign and axis say little."]}, "run_times": {"this_property": ["Our DFT code, r²SCAN single point with electric field gradients (6 atoms, 15×15×15 k-mesh): 17 s on 16 vCPUs (AMD EPYC).", "Our DFT code, r²SCAN single point with electric field gradients (6 atoms, 12×12×12 k-mesh): 32 s on 4 vCPUs (AMD EPYC).", "Our DFT code, r²SCAN single point (6 atoms, 9×9×9 k-mesh): 22 s on 4 vCPUs (AMD EPYC).", "Together these used 8.1 vCPU-minutes."]}}